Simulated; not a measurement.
{"formula": "CaZn2N2", "space_group": "P-3m1", "property": "relaxed structure and ground state", "method": {"name": "revPBE+D3", "program": "dft", "in_general": "The crystal is relaxed with density functional theory in a plane-wave PAW code, using revPBE+D3, with spin. That is revPBE, a GGA functional, with the D3(BJ) correction for dispersion forces. DFT starts from a learned potential's guess (PET-MAD or PET-OMat) where that lies near the starting structure, and from the starting structure too where the guess goes far. A few collinear magnetic orders are tried wherever a moment survives, and the relaxation keeps the starting symmetry unless such an order lowers it. All this is at 0 K, for perfectly ordered crystals, without zero-point energy, spin–orbit coupling or a Hubbard U."}, "structure": {"cell": {"a": 3.426, "c": 5.938}, "sites": [["Ca", "1a", 0, 0, 0], ["Zn", "2d", "1/3", "2/3", 0.3612], ["N", "2d", "1/3", "2/3", 0.7426]], "relaxed_in": "revPBE+D3", "starting_structure": "a calculated one from the Materials Project", "before_relaxation": {"space_group": "P-3m1", "cell": {"a": 3.446, "c": 5.99}, "sites": [["Ca", "1a", 0, 0, 0], ["Zn", "2d", "1/3", "2/3", 0.362], ["N", "2d", "1/3", "2/3", 0.7384]]}}, "values": {"volume_Å3_per_atom": 12.07, "density_g_per_cm3": 5.47, "formation_energy_eV_per_atom": -0.454, "band_gap_eV": 0.85, "least_direct_gap_eV": 0.85, "magnetic_order": "none"}, "notes_on_the_results": {"notes": ["Relaxed CaZn₂N₂: space group P-3m1, 5 atoms in the primitive cell, 12.07 Å³ per atom, 5.47 g/cm³", "Neighbours: Ca has 6 N at 2.50 Å and 6 Zn at 2.92 Å [CaN₆ octahedron, angles 87 to 93°]. Zn has 4 N (3 at 2.07 and 1 at 2.27 Å), 3 Zn at 2.58 Å and 3 Ca at 2.92 Å [ZnN₄ tetrahedron]. N has 4 Zn (3 at 2.07 and 1 at 2.27 Å) and 3 Ca at 2.50 Å. The shortest Ca–Ca distance is 3.43 Å.", "Formation energy: −0.454 eV per atom, from fcc Ca (space group Fm-3m), hcp Zn (space group P6_3/mmc) and N₂ molecules.", "Magnetism: no moments survive from a start with parallel spins.", "Band gap (revPBE+D3): 0.85 eV, direct, at Γ."]}, "run_times": {"this_calculation": ["revPBE+D3 single point, 3 runs (5 atoms): from 3 s (196 k-points, spin-polarised) to 4 s (1,152 k-points) on 4 vCPUs (AMD EPYC), summing to 10 s.", "revPBE+D3 relaxation (5 atoms, 375 k-points, 7 steps): 4 s on 4 vCPUs (AMD EPYC).", "revPBE+D3 single point with band energies, 2 runs (5 atoms, 450 k-points): 3 s (bands at 3 k-points) and 4 s (bands at 238 k-points) on 4 vCPUs (AMD EPYC).", "s-dftd3, D3 dispersion energies at several volumes (5 atoms): 1 s on 4 vCPUs (AMD EPYC).", "Together these used 88 vCPU-seconds."]}}